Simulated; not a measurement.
{"formula": "BaZr(BO3)2", "space_group": "R-3", "property": "point defect", "of": {"defect": "Nb on Zr's site"}, "method": {"name": "r²SCAN supercell at one k-point, searched from several starting structures in PBEsol, corrected for its size, and set against HSE06's band edges", "program": "VASP 6.6.1, with our DFT code for the band edges and the permittivity, and pydefect 0.10.1 for the correction"}, "notes": ["Charges from +1 to −3 were calculated, in a supercell of 60 atoms whose images lie 9.7 Å apart. There, at one mean-value k-point, away from Γ, VASP relaxed 21 defect structures with PBEsol, and then, with r²SCAN, the best at each charge that the defect held. A relaxation stops, often at its first step in the second functional, once it is predicted to gain under 4 meV more in the first or 8 meV in the second, and that gain is counted. One that runs out of steps may have up to 50 meV left. The size correction (after Kumagai and Oba) uses a static permittivity of 13.1 to 14.2 by axis.", "Each charge's spin was chosen at a k-point that splits degenerate levels, and in PBEsol unless another came close there, so a higher one may be the true one. Only the nearest neighbours are listed, so longer bonds may be left out.", "The remaining notes are on the crystal's structure and ground state.", "The gap in r²SCAN is typically 20 to 30% too narrow, by our tests."], "caution": "Some of these results are doubtful; see the notes after them.", "values": {"stable_charges": null, "transition_levels": null}, "structure": {"cell": {"a": 5.182, "c": 16.957}, "sites": [["Ba", "3a", 0, 0, 0], ["Zr", "3b", 0, 0, 0.5], ["B", "6c", 0, 0, 0.2384], ["O", "18f", 0.0345, 0.4619, 0.9066]], "relaxed_in": "r²SCAN", "starting_structure": "a calculated one from the Alexandria database"}, "ground_state": {"method": "r²SCAN", "program": "our DFT code", "energy_above_hull_meV_per_atom": 0, "magnetic_order": "none"}, "notes_on_the_results": {"notes": ["The band edges are HSE06's, by our DFT code, 6.1 eV apart. Aligned by the mean electrostatic potential, HSE06's valence-band top lies 0.81 eV below r²SCAN's, and its conduction-band bottom 0.36 eV above r²SCAN's, whose gap is 4.88 eV with the supercell's settings. Unless it is said below, a deep level stays put while those edges move, so its depth changes by that edge's shift.", "The defect's levels aren't settled, since at a charge of −2 a run didn't finish or didn't settle.", "The study goes on without counting those runs of the defect, so none of the numbers below is settled. As the Fermi level rises through the gap, the defect's charge goes from +1 to 0, then −1, then −2. (+1/0) lies 3.84 eV above the valence-band top and 2.22 eV below the conduction-band bottom. (0/−1) lies 4.80 eV above the valence-band top and 1.25 eV below the conduction-band bottom. (−1/−2) lies 5.51 eV above the valence-band top and 0.54 eV below the conduction-band bottom. A missing state could only deepen the donor level.", "At a charge of +1, it has 6 O at 2.00 Å, where Zr had 6 O at 2.09 Å. At a charge of 0, with one unpaired electron and 93% of the atoms' spin on one Nb, it has 6 O at 2.05 to 2.08 Å, where Zr had 6 O at 2.09 Å. At a charge of −1, with two unpaired electrons and 93% of the atoms' spin on one Nb, it has 6 O at 2.13 to 2.22 Å, where Zr had 6 O at 2.09 Å. At a charge of −2, with three unpaired electrons and 92% of the atoms' spin on one Nb, it has 6 O at 2.27 Å, where Zr had 6 O at 2.09 Å.", "Formation energy, not settled: 0.21 eV with the Fermi level in mid-gap (−2.82 eV at the valence-band top and −0.77 eV at the conduction-band bottom), under the conditions of growth that favour the defect most, with chemical potentials, counted from the elements at 0 K, of −0.85 eV for Nb and −3.67 eV for Zr, in equilibrium with solid NbB from the Materials Project, solid BaB₄O₇ from the Materials Project, solid BaNb₂O₆ from the Materials Project and solid Ba₉Nb₁₀O₃₀ from the Materials Project. Where the energy is below zero, the defect would form until it had moved the Fermi level.", "At a charge of 0 the defect can capture a hole from the valence-band top, which frees 3.84 eV. Its luminescence isn't settled, since its levels aren't, so these numbers are only for information. The atoms then move, by 2.3 amu^½ Å in mass-weighted distance, and give 1.05 eV to phonons, so the emission peaks at 2.79 eV. Of that relaxation, 0.49 eV is the correction for the cell's size, mostly for the ions' polarisation beyond it. The motion and its forces are only those within the cell. By the forces that set off that motion, the phonons' mean energy is 114 meV, and so the Huang–Rhys factor is 9.2. That makes the band 0.81 eV wide at half its height in the cold, and 0.82 eV at 300 K. The two states' parabolas cross 1.9 eV up, which is the classical barrier to capture without light. Any error in HSE06's gap passes into these energies.", "At a charge of −2 at least one starting structure didn't settle, or rearranged the whole cell, and is left out. Where Nb has a partly filled d or f shell, its levels are less sure, since r²SCAN misplaces such a shell.", "Another form of this crystal is 1 meV per atom lower, so this one may be unstable to a distortion that this supercell can't hold."], "on_the_method": {"known_error": "Twenty donors' levels were 0.15 eV from measured ones on average, but the seven deeper than 0.1 eV were 0.4 off and the worst 1.4; formation energies were 0.5 eV off for Schottky and Frenkel pairs, nearly all in halides, and a like calculation of neutral oxygen vacancies was 0.8 eV off."}}, "run_times": {"this_property": ["Our DFT code, r²SCAN single point (10 atoms, 81 k-points): 5 s on 4 vCPUs (Intel Xeon).", "Our DFT code, HSE06 single point with band energies (10 atoms, 50 k-points, bands at 1 k-point): 13 s on 16 vCPUs (Intel Xeon).", "Our DFT code, r²SCAN single point with band energies (10 atoms, 196 k-points, bands at 4 k-points): 8 s on 4 vCPUs (Intel Xeon).", "Our DFT code, r²SCAN DFPT Γ-point phonons, permittivity and Born charges with their ground state (10 atoms, 81 k-points, further k-points of its own for the field's response): 11 s on 16 vCPUs (AMD EPYC).", "pydefect, finite-size charge corrections, 26 runs: 2 to 4 s each on 4 vCPUs, summing to 77 s.", "Its runs, timed or not, include those on the perfect crystal, and any on an element, but not those behind its hull of competing phases."]}}